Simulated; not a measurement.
{"series": "On α-AlF₃(11-20), one Al atom takes 2 of an anionic ligand in exchange for the surface's halide", "what_changes": "the ligand", "about": "These values are gathered from the members' own records, and the series may have further members that aren't given here. A pair of members is compared in the methods that have both. The methods disagree on it if two put it in opposite orders, each by more than any stated margin, and it's otherwise too close to tell if one is within that margin. Signs are counted likewise. A percentage is null where the mean size is within the margin. Agreement between methods doesn't show that they're right.", "quantities": [{"quantity": "the energy to take up the last ligand from its acid, in eV", "methods_and_checks": ["A model of a step in thermal atomic layer etching. Materials and reagents are varied systematically, so this pair needn't be a known or workable etch. Each value is the energy of its equation's right side less the left, so a large positive one is a very unfavourable step. What isn't in square brackets is a gas. Each gas is the one written molecule, though some would condense or form dimers, as those of Al and Ga do strongly. Plane-wave PAW DFT, with no zero-point terms. Learned potentials proposed the structures, r²SCAN+rVV10 converged them, and any other method is a single point on those. RPBE has no dispersion term, so can put a state that dispersion binds, as it does a large adsorbed molecule, far too high. This sort missed our check against the temperatures at which chlorosilanes and TiCl₄ begin to etch fluoride powders, which tests only an order. Over 17 cases, the energy of an atom's whole removal from one flat face in r²SCAN+rVV10 put 28 of 38 like pairs (74%) in the measured order, where the mark was 75% and chance gives 50%. Those cases rest on seven slabs, and no other ligand or sort of surface was tested. With two or more ligands on the atom, one search alone can miss a far lower form. "], "members": [{"member": "Br", "note": "[Al with 1 Br] + HBr → [Al with 2 Br] + HF. With 2 Br, a ligand is mainly bonded to a neighbouring Al atom. By a learned potential, the surface with 2 Br on its Al atom and 2 F fewer is metastable by about 0.6 eV.", "r²SCAN+rVV10": 0.79, "HSE06-D3(BJ)": 0.68, "rev-vdW-DF2": 0.81, "RPBE": 1.05, "ωB97M-V": 0.76}, {"member": "CH₃", "note": "[Al with 1 CH₃] + CH₄ → [Al with 2 CH₃] + HF. By a learned potential, the surface with 2 CH₃ on its Al atom and 2 F fewer is metastable by about 1.5 eV.", "r²SCAN+rVV10": 3.47, "HSE06-D3(BJ)": 3.31, "rev-vdW-DF2": 3.24, "RPBE": 3.19, "ωB97M-V": 3.35}, {"member": "Cl", "note": "[Al with 1 Cl] + HCl → [Al with 2 Cl] + HF. By a learned potential, the surface with 2 Cl on its Al atom and 2 F fewer is metastable by about 0.6 eV.", "r²SCAN+rVV10": 0.78, "HSE06-D3(BJ)": 0.71, "rev-vdW-DF2": 0.77, "RPBE": 0.99, "ωB97M-V": 0.76}, {"member": "C₂H₅", "note": "[Al with 1 C₂H₅] + C₂H₆ → [Al with 2 C₂H₅] + HF. By a learned potential, the surface with 2 C₂H₅ on its Al atom and 2 F fewer is metastable by about 1.1 eV.", "r²SCAN+rVV10": 3.47, "HSE06-D3(BJ)": 3.31, "rev-vdW-DF2": 3.28, "RPBE": 3.49, "ωB97M-V": 3.35}, {"member": "H", "note": "[Al with 1 H] + H₂ → [Al with 2 H] + HF.", "r²SCAN+rVV10": 2.38, "HSE06-D3(BJ)": 2.11, "rev-vdW-DF2": 2.16, "RPBE": 1.86, "ωB97M-V": 2.3}, {"member": "HCOO", "note": "[Al with 1 HCOO] + HCOOH → [Al with 2 HCOO] + HF.", "r²SCAN+rVV10": -1.1, "HSE06-D3(BJ)": -1.04, "rev-vdW-DF2": -0.95, "RPBE": -0.39, "ωB97M-V": -1.12}, {"member": "I", "note": "[Al with 1 I] + HI → [Al with 2 I] + HF. With 2 I, a ligand is mainly bonded to a neighbouring Al atom. By a learned potential, the surface with 2 I on its Al atom and 2 F fewer is metastable by about 0.8 eV.", "r²SCAN+rVV10": 0.93, "HSE06-D3(BJ)": 0.74, "rev-vdW-DF2": 0.95, "RPBE": 1.25, "ωB97M-V": 0.9}, {"member": "Me₂amd", "note": "[Al with 1 Me₂amd] + H(Me₂amd) → [Al with 2 Me₂amd] + HF. Me₂amd is N,N'-dimethylacetamidinate.", "r²SCAN+rVV10": -0.41, "HSE06-D3(BJ)": -0.4, "rev-vdW-DF2": -0.29, "RPBE": 1.11, "ωB97M-V": -0.48}, {"member": "NMe₂", "note": "[Al with 1 NMe₂] + HNMe₂ → [Al with 2 NMe₂] + HF. NMe₂ is dimethylamide.", "r²SCAN+rVV10": 0.99, "HSE06-D3(BJ)": 0.98, "rev-vdW-DF2": 0.96, "RPBE": 1.69, "ωB97M-V": 0.89}, {"member": "acac", "note": "[Al with 1 acac] + Hacac → [Al with 2 acac] + HF. acac is acetylacetonate. By a learned potential, the surface with 2 acac on its Al atom and 2 F fewer is metastable by about 0.9 eV.", "r²SCAN+rVV10": -0.37, "HSE06-D3(BJ)": -0.34, "rev-vdW-DF2": -0.2, "RPBE": 0.87, "ωB97M-V": -0.47}, {"member": "hfac", "note": "[Al with 1 hfac] + Hhfac → [Al with 2 hfac] + HF. hfac is hexafluoroacetylacetonate. By a learned potential, the surface with 2 hfac on its Al atom and 2 F fewer is metastable by about 0.7 eV.", "r²SCAN+rVV10": -0.58, "HSE06-D3(BJ)": -0.39, "rev-vdW-DF2": -0.31, "RPBE": 1.01, "ωB97M-V": -0.6}], "agreement": {"margin": 0.03, "all methods but RPBE": {"on_each_member's_sign": {"agree": 11, "disagree": 0}, "on_each_pair's_order": {"agree": 49, "disagree": 0, "too_close_to_tell": 6}}, "all methods": {"on_each_member's_sign": {"agree": 8, "disagree": 3}, "on_each_pair's_order": {"agree": 45, "disagree": 4, "too_close_to_tell": 6}}, "HSE06-D3(BJ) against r²SCAN+rVV10": {"on_each_member's_sign": {"agree": 11, "disagree": 0}, "on_each_pair's_order": {"agree": 51, "disagree": 0, "too_close_to_tell": 4}, "mean_difference": -0.0618, "mean_absolute_difference_as_percent_of_the_mean_size": 8.3, "mean_absolute_difference_in_changes_between_members_as_percent_of_their_mean_size": 8.6}, "rev-vdW-DF2 against r²SCAN+rVV10": {"on_each_member's_sign": {"agree": 11, "disagree": 0}, "on_each_pair's_order": {"agree": 51, "disagree": 0, "too_close_to_tell": 4}, "mean_difference": 0.00636, "mean_absolute_difference_as_percent_of_the_mean_size": 9.4, "mean_absolute_difference_in_changes_between_members_as_percent_of_their_mean_size": 10.8}, "ωB97M-V against r²SCAN+rVV10": {"on_each_member's_sign": {"agree": 11, "disagree": 0}, "on_each_pair's_order": {"agree": 51, "disagree": 0, "too_close_to_tell": 4}, "mean_difference": -0.0645, "mean_absolute_difference_as_percent_of_the_mean_size": 4.6, "mean_absolute_difference_in_changes_between_members_as_percent_of_their_mean_size": 2.6}, "RPBE against r²SCAN+rVV10": {"on_each_member's_sign": {"agree": 8, "disagree": 3}, "on_each_pair's_order": {"agree": 48, "disagree": 4, "too_close_to_tell": 3}, "mean_difference": 0.525, "mean_absolute_difference_as_percent_of_the_mean_size": 48.3, "mean_absolute_difference_in_changes_between_members_as_percent_of_their_mean_size": 45.4}}}, {"quantity": "the energy for the atom to leave with its ligands, in eV", "methods_and_checks": ["A model of a step in thermal atomic layer etching. Materials and reagents are varied systematically, so this pair needn't be a known or workable etch. Each value is the energy of its equation's right side less the left, so a large positive one is a very unfavourable step. What isn't in square brackets is a gas. Each gas is the one written molecule, though some would condense or form dimers, as those of Al and Ga do strongly. Plane-wave PAW DFT, with no zero-point terms. Learned potentials proposed the structures, r²SCAN+rVV10 converged them, and any other method is a single point on those. RPBE has no dispersion term, so can put a state that dispersion binds, as it does a large adsorbed molecule, far too high. This sort missed our check against the temperatures at which chlorosilanes and TiCl₄ begin to etch fluoride powders, which tests only an order. Over 17 cases, the energy of an atom's whole removal from one flat face in r²SCAN+rVV10 put 28 of 38 like pairs (74%) in the measured order, where the mark was 75% and chance gives 50%. Those cases rest on seven slabs, and no other ligand or sort of surface was tested. With two or more ligands on the atom, one search alone can miss a far lower form. "], "members": [{"member": "Br", "note": "[Al with 2 Br] → [vacancy] + AlFBr₂. With 2 Br, a ligand is mainly bonded to a neighbouring Al atom. By a learned potential, the surface with 2 Br on its Al atom and 2 F fewer is metastable by about 0.6 eV. In r²SCAN+rVV10 the vacancy can heal by 0.9 eV.", "r²SCAN+rVV10": 3.66, "HSE06-D3(BJ)": 3.35, "rev-vdW-DF2": 2.91, "RPBE": 1.15, "ωB97M-V": 3.5}, {"member": "CH₃", "note": "[Al with 2 CH₃] → [vacancy] + AlF(CH₃)₂. By a learned potential, the surface with 2 CH₃ on its Al atom and 2 F fewer is metastable by about 1.5 eV. In r²SCAN+rVV10 the vacancy can heal by 0.9 eV.", "r²SCAN+rVV10": 2.73, "HSE06-D3(BJ)": 2.42, "rev-vdW-DF2": 2.16, "RPBE": 0.75, "ωB97M-V": 2.6}, {"member": "Cl", "note": "[Al with 2 Cl] → [vacancy] + AlFCl₂. By a learned potential, the surface with 2 Cl on its Al atom and 2 F fewer is metastable by about 0.6 eV. In r²SCAN+rVV10 the vacancy can heal by 0.9 eV.", "r²SCAN+rVV10": 3.66, "HSE06-D3(BJ)": 3.32, "rev-vdW-DF2": 2.95, "RPBE": 1.28, "ωB97M-V": 3.49}, {"member": "C₂H₅", "note": "[Al with 2 C₂H₅] → [vacancy] + AlF(C₂H₅)₂. By a learned potential, the surface with 2 C₂H₅ on its Al atom and 2 F fewer is metastable by about 1.1 eV. In r²SCAN+rVV10 the vacancy can heal by 0.9 eV.", "r²SCAN+rVV10": 2.93, "HSE06-D3(BJ)": 2.61, "rev-vdW-DF2": 2.29, "RPBE": 0.49, "ωB97M-V": 2.8}, {"member": "H", "note": "[Al with 2 H] → [vacancy] + AlH₂F. In r²SCAN+rVV10 the vacancy can heal by 0.9 eV.", "r²SCAN+rVV10": 3.59, "HSE06-D3(BJ)": 3.35, "rev-vdW-DF2": 3.02, "RPBE": 1.95, "ωB97M-V": 3.37}, {"member": "HCOO", "note": "[Al with 2 HCOO] → [vacancy] + AlF(HCOO)₂. In r²SCAN+rVV10 the vacancy can heal by 0.9 eV.", "r²SCAN+rVV10": 6.05, "HSE06-D3(BJ)": 5.58, "rev-vdW-DF2": 5.16, "RPBE": 3.08, "ωB97M-V": 5.89}, {"member": "I", "note": "[Al with 2 I] → [vacancy] + AlFI₂. With 2 I, a ligand is mainly bonded to a neighbouring Al atom. By a learned potential, the surface with 2 I on its Al atom and 2 F fewer is metastable by about 0.8 eV. In r²SCAN+rVV10 the vacancy can heal by 0.9 eV.", "r²SCAN+rVV10": 3.63, "HSE06-D3(BJ)": 3.4, "rev-vdW-DF2": 2.88, "RPBE": 0.97, "ωB97M-V": 3.5}, {"member": "Me₂amd", "note": "[Al with 2 Me₂amd] → [vacancy] + AlF(Me₂amd)₂. In r²SCAN+rVV10 the vacancy can heal by 0.9 eV.", "r²SCAN+rVV10": 5.8, "HSE06-D3(BJ)": 5.28, "rev-vdW-DF2": 4.84, "RPBE": 1.56, "ωB97M-V": 5.72}, {"member": "NMe₂", "note": "[Al with 2 NMe₂] → [vacancy] + AlF(NMe₂)₂. In r²SCAN+rVV10 the vacancy can heal by 0.9 eV.", "r²SCAN+rVV10": 4.63, "HSE06-D3(BJ)": 4.17, "rev-vdW-DF2": 3.86, "RPBE": 1.47, "ωB97M-V": 4.52}, {"member": "acac", "note": "[Al with 2 acac] → [vacancy] + AlF(acac)₂. By a learned potential, the surface with 2 acac on its Al atom and 2 F fewer is metastable by about 0.9 eV. In r²SCAN+rVV10 the vacancy can heal by 0.9 eV.", "r²SCAN+rVV10": 5.05, "HSE06-D3(BJ)": 4.67, "rev-vdW-DF2": 4.16, "RPBE": 1.47, "ωB97M-V": 4.93}, {"member": "hfac", "note": "[Al with 2 hfac] → [vacancy] + AlF(hfac)₂. By a learned potential, the surface with 2 hfac on its Al atom and 2 F fewer is metastable by about 0.7 eV. In r²SCAN+rVV10 the vacancy can heal by 0.9 eV.", "r²SCAN+rVV10": 5.11, "HSE06-D3(BJ)": 4.38, "rev-vdW-DF2": 4.0, "RPBE": 0.81, "ωB97M-V": 4.9}], "agreement": {"margin": 0.03, "all methods but RPBE": {"on_each_member's_sign": {"agree": 11, "disagree": 0}, "on_each_pair's_order": {"agree": 48, "disagree": 5, "too_close_to_tell": 2}}, "all methods": {"on_each_member's_sign": {"agree": 11, "disagree": 0}, "on_each_pair's_order": {"agree": 38, "disagree": 15, "too_close_to_tell": 2}}, "HSE06-D3(BJ) against r²SCAN+rVV10": {"on_each_member's_sign": {"agree": 11, "disagree": 0}, "on_each_pair's_order": {"agree": 49, "disagree": 1, "too_close_to_tell": 5}, "mean_difference": -0.392, "mean_absolute_difference_as_percent_of_the_mean_size": 9.2, "mean_absolute_difference_in_changes_between_members_as_percent_of_their_mean_size": 12.2}, "rev-vdW-DF2 against r²SCAN+rVV10": {"on_each_member's_sign": {"agree": 11, "disagree": 0}, "on_each_pair's_order": {"agree": 48, "disagree": 4, "too_close_to_tell": 3}, "mean_difference": -0.783, "mean_absolute_difference_as_percent_of_the_mean_size": 18.4, "mean_absolute_difference_in_changes_between_members_as_percent_of_their_mean_size": 14.8}, "ωB97M-V against r²SCAN+rVV10": {"on_each_member's_sign": {"agree": 11, "disagree": 0}, "on_each_pair's_order": {"agree": 51, "disagree": 0, "too_close_to_tell": 4}, "mean_difference": -0.147, "mean_absolute_difference_as_percent_of_the_mean_size": 3.5, "mean_absolute_difference_in_changes_between_members_as_percent_of_their_mean_size": 3.7}, "RPBE against r²SCAN+rVV10": {"on_each_member's_sign": {"agree": 11, "disagree": 0}, "on_each_pair's_order": {"agree": 38, "disagree": 13, "too_close_to_tell": 4}, "mean_difference": -2.9, "mean_absolute_difference_as_percent_of_the_mean_size": 68.0, "mean_absolute_difference_in_changes_between_members_as_percent_of_their_mean_size": 76.4}}}, {"quantity": "the energy of the whole removal from this site, in eV", "methods_and_checks": ["A model of a step in thermal atomic layer etching. Materials and reagents are varied systematically, so this pair needn't be a known or workable etch. Each value is the energy of its equation's right side less the left, so a large positive one is a very unfavourable step. What isn't in square brackets is a gas. Each gas is the one written molecule, though some would condense or form dimers, as those of Al and Ga do strongly. Plane-wave PAW DFT, with no zero-point terms. Learned potentials proposed the structures, r²SCAN+rVV10 converged them, and any other method is a single point on those. RPBE has no dispersion term, so can put a state that dispersion binds, as it does a large adsorbed molecule, far too high. This sort missed our check against the temperatures at which chlorosilanes and TiCl₄ begin to etch fluoride powders, which tests only an order. Over 17 cases, the energy of an atom's whole removal from one flat face in r²SCAN+rVV10 put 28 of 38 like pairs (74%) in the measured order, where the mark was 75% and chance gives 50%. Those cases rest on seven slabs, and no other ligand or sort of surface was tested. With two or more ligands on the atom, one search alone can miss a far lower form. "], "members": [{"member": "Br", "note": "[surface] + 2 HBr → [vacancy] + AlFBr₂ + 2 HF. In r²SCAN+rVV10 the vacancy can heal by 0.9 eV.", "r²SCAN+rVV10": 4.72, "HSE06-D3(BJ)": 4.18, "rev-vdW-DF2": 4.01, "RPBE": 2.62, "ωB97M-V": 4.49}, {"member": "CH₃", "note": "[surface] + 2 CH₄ → [vacancy] + AlF(CH₃)₂ + 2 HF. In r²SCAN+rVV10 the vacancy can heal by 0.9 eV.", "r²SCAN+rVV10": 8.08, "HSE06-D3(BJ)": 7.44, "rev-vdW-DF2": 7.15, "RPBE": 5.78, "ωB97M-V": 7.73}, {"member": "Cl", "note": "[surface] + 2 HCl → [vacancy] + AlFCl₂ + 2 HF. In r²SCAN+rVV10 the vacancy can heal by 0.9 eV.", "r²SCAN+rVV10": 4.72, "HSE06-D3(BJ)": 4.22, "rev-vdW-DF2": 4.0, "RPBE": 2.64, "ωB97M-V": 4.49}, {"member": "C₂H₅", "note": "[surface] + 2 C₂H₆ → [vacancy] + AlF(C₂H₅)₂ + 2 HF. In r²SCAN+rVV10 the vacancy can heal by 0.9 eV.", "r²SCAN+rVV10": 8.29, "HSE06-D3(BJ)": 7.65, "rev-vdW-DF2": 7.33, "RPBE": 6.03, "ωB97M-V": 7.93}, {"member": "H", "note": "[surface] + 2 H₂ → [vacancy] + AlH₂F + 2 HF. In r²SCAN+rVV10 the vacancy can heal by 0.9 eV.", "r²SCAN+rVV10": 7.75, "HSE06-D3(BJ)": 7.02, "rev-vdW-DF2": 6.81, "RPBE": 5.32, "ωB97M-V": 7.32}, {"member": "HCOO", "note": "[surface] + 2 HCOOH → [vacancy] + AlF(HCOO)₂ + 2 HF. In r²SCAN+rVV10 the vacancy can heal by 0.9 eV.", "r²SCAN+rVV10": 4.04, "HSE06-D3(BJ)": 3.69, "rev-vdW-DF2": 3.44, "RPBE": 2.34, "ωB97M-V": 3.84}, {"member": "I", "note": "[surface] + 2 HI → [vacancy] + AlFI₂ + 2 HF. In r²SCAN+rVV10 the vacancy can heal by 0.9 eV.", "r²SCAN+rVV10": 4.92, "HSE06-D3(BJ)": 4.32, "rev-vdW-DF2": 4.21, "RPBE": 2.79, "ωB97M-V": 4.71}, {"member": "Me₂amd", "note": "[surface] + 2 H(Me₂amd) → [vacancy] + AlF(Me₂amd)₂ + 2 HF. In r²SCAN+rVV10 the vacancy can heal by 0.9 eV.", "r²SCAN+rVV10": 4.48, "HSE06-D3(BJ)": 3.98, "rev-vdW-DF2": 3.77, "RPBE": 2.77, "ωB97M-V": 4.27}, {"member": "NMe₂", "note": "[surface] + 2 HNMe₂ → [vacancy] + AlF(NMe₂)₂ + 2 HF. In r²SCAN+rVV10 the vacancy can heal by 0.9 eV.", "r²SCAN+rVV10": 6.29, "HSE06-D3(BJ)": 5.79, "rev-vdW-DF2": 5.43, "RPBE": 4.34, "ωB97M-V": 6.01}, {"member": "acac", "note": "[surface] + 2 Hacac → [vacancy] + AlF(acac)₂ + 2 HF. In r²SCAN+rVV10 the vacancy can heal by 0.9 eV.", "r²SCAN+rVV10": 3.17, "HSE06-D3(BJ)": 2.81, "rev-vdW-DF2": 2.66, "RPBE": 1.72, "ωB97M-V": 2.88}, {"member": "hfac", "note": "[surface] + 2 Hhfac → [vacancy] + AlF(hfac)₂ + 2 HF. In r²SCAN+rVV10 the vacancy can heal by 0.9 eV.", "r²SCAN+rVV10": 3.21, "HSE06-D3(BJ)": 2.87, "rev-vdW-DF2": 2.69, "RPBE": 1.77, "ωB97M-V": 2.98}], "agreement": {"margin": 0.03, "all methods but RPBE": {"on_each_member's_sign": {"agree": 11, "disagree": 0}, "on_each_pair's_order": {"agree": 53, "disagree": 0, "too_close_to_tell": 2}}, "all methods": {"on_each_member's_sign": {"agree": 11, "disagree": 0}, "on_each_pair's_order": {"agree": 50, "disagree": 2, "too_close_to_tell": 3}}, "HSE06-D3(BJ) against r²SCAN+rVV10": {"on_each_member's_sign": {"agree": 11, "disagree": 0}, "on_each_pair's_order": {"agree": 54, "disagree": 0, "too_close_to_tell": 1}, "mean_difference": -0.518, "mean_absolute_difference_as_percent_of_the_mean_size": 9.6, "mean_absolute_difference_in_changes_between_members_as_percent_of_their_mean_size": 7.0}, "rev-vdW-DF2 against r²SCAN+rVV10": {"on_each_member's_sign": {"agree": 11, "disagree": 0}, "on_each_pair's_order": {"agree": 53, "disagree": 0, "too_close_to_tell": 2}, "mean_difference": -0.743, "mean_absolute_difference_as_percent_of_the_mean_size": 13.7, "mean_absolute_difference_in_changes_between_members_as_percent_of_their_mean_size": 8.7}, "ωB97M-V against r²SCAN+rVV10": {"on_each_member's_sign": {"agree": 11, "disagree": 0}, "on_each_pair's_order": {"agree": 54, "disagree": 0, "too_close_to_tell": 1}, "mean_difference": -0.275, "mean_absolute_difference_as_percent_of_the_mean_size": 5.1, "mean_absolute_difference_in_changes_between_members_as_percent_of_their_mean_size": 3.9}, "RPBE against r²SCAN+rVV10": {"on_each_member's_sign": {"agree": 11, "disagree": 0}, "on_each_pair's_order": {"agree": 51, "disagree": 2, "too_close_to_tell": 2}, "mean_difference": -1.96, "mean_absolute_difference_as_percent_of_the_mean_size": 36.1, "mean_absolute_difference_in_changes_between_members_as_percent_of_their_mean_size": 18.4}}}, {"quantity": "the energy of the whole removal from the bulk crystal, in eV", "methods_and_checks": ["A model of a step in thermal atomic layer etching. Materials and reagents are varied systematically, so this pair needn't be a known or workable etch. Each value is the energy of its equation's right side less the left, so a large positive one is a very unfavourable step. What isn't in square brackets is a gas. Each gas is the one written molecule, though some would condense or form dimers, as those of Al and Ga do strongly. Plane-wave PAW DFT, with no zero-point terms. Learned potentials proposed the structures, r²SCAN+rVV10 converged them, and any other method is a single point on those. RPBE has no dispersion term, so can put a state that dispersion binds, as it does a large adsorbed molecule, far too high. This sort missed our check against the temperatures at which chlorosilanes and TiCl₄ begin to etch fluoride powders, which tests only an order. Over 17 cases, the energy of an atom's whole removal from one flat face in r²SCAN+rVV10 put 28 of 38 like pairs (74%) in the measured order, where the mark was 75% and chance gives 50%. Those cases rest on seven slabs, and no other ligand or sort of surface was tested. With two or more ligands on the atom, one search alone can miss a far lower form. "], "members": [{"member": "Br", "note": "[Al's share of the crystal] + 2 HBr → AlFBr₂ + 2 HF.", "r²SCAN+rVV10": 3.87, "HSE06-D3(BJ)": 3.41, "rev-vdW-DF2": 3.32, "RPBE": 2.2, "ωB97M-V": 3.69}, {"member": "CH₃", "note": "[Al's share of the crystal] + 2 CH₄ → AlF(CH₃)₂ + 2 HF.", "r²SCAN+rVV10": 7.23, "HSE06-D3(BJ)": 6.67, "rev-vdW-DF2": 6.46, "RPBE": 5.36, "ωB97M-V": 6.92}, {"member": "Cl", "note": "[Al's share of the crystal] + 2 HCl → AlFCl₂ + 2 HF.", "r²SCAN+rVV10": 3.87, "HSE06-D3(BJ)": 3.45, "rev-vdW-DF2": 3.31, "RPBE": 2.21, "ωB97M-V": 3.68}, {"member": "C₂H₅", "note": "[Al's share of the crystal] + 2 C₂H₆ → AlF(C₂H₅)₂ + 2 HF.", "r²SCAN+rVV10": 7.44, "HSE06-D3(BJ)": 6.88, "rev-vdW-DF2": 6.64, "RPBE": 5.61, "ωB97M-V": 7.13}, {"member": "H", "note": "[Al's share of the crystal] + 2 H₂ → AlH₂F + 2 HF.", "r²SCAN+rVV10": 6.9, "HSE06-D3(BJ)": 6.25, "rev-vdW-DF2": 6.12, "RPBE": 4.9, "ωB97M-V": 6.51}, {"member": "HCOO", "note": "[Al's share of the crystal] + 2 HCOOH → AlF(HCOO)₂ + 2 HF.", "r²SCAN+rVV10": 3.2, "HSE06-D3(BJ)": 2.92, "rev-vdW-DF2": 2.75, "RPBE": 1.92, "ωB97M-V": 3.04}, {"member": "I", "note": "[Al's share of the crystal] + 2 HI → AlFI₂ + 2 HF.", "r²SCAN+rVV10": 4.07, "HSE06-D3(BJ)": 3.54, "rev-vdW-DF2": 3.52, "RPBE": 2.37, "ωB97M-V": 3.91}, {"member": "Me₂amd", "note": "[Al's share of the crystal] + 2 H(Me₂amd) → AlF(Me₂amd)₂ + 2 HF.", "r²SCAN+rVV10": 3.63, "HSE06-D3(BJ)": 3.2, "rev-vdW-DF2": 3.08, "RPBE": 2.34, "ωB97M-V": 3.47}, {"member": "NMe₂", "note": "[Al's share of the crystal] + 2 HNMe₂ → AlF(NMe₂)₂ + 2 HF.", "r²SCAN+rVV10": 5.44, "HSE06-D3(BJ)": 5.02, "rev-vdW-DF2": 4.74, "RPBE": 3.92, "ωB97M-V": 5.21}, {"member": "acac", "note": "[Al's share of the crystal] + 2 Hacac → AlF(acac)₂ + 2 HF.", "r²SCAN+rVV10": 2.32, "HSE06-D3(BJ)": 2.04, "rev-vdW-DF2": 1.96, "RPBE": 1.3, "ωB97M-V": 2.07}, {"member": "hfac", "note": "[Al's share of the crystal] + 2 Hhfac → AlF(hfac)₂ + 2 HF.", "r²SCAN+rVV10": 2.36, "HSE06-D3(BJ)": 2.1, "rev-vdW-DF2": 2.0, "RPBE": 1.35, "ωB97M-V": 2.17}], "agreement": {"margin": 0.03, "all methods but RPBE": {"on_each_member's_sign": {"agree": 11, "disagree": 0}, "on_each_pair's_order": {"agree": 54, "disagree": 0, "too_close_to_tell": 1}}, "all methods": {"on_each_member's_sign": {"agree": 11, "disagree": 0}, "on_each_pair's_order": {"agree": 51, "disagree": 2, "too_close_to_tell": 2}}, "HSE06-D3(BJ) against r²SCAN+rVV10": {"on_each_member's_sign": {"agree": 11, "disagree": 0}, "on_each_pair's_order": {"agree": 54, "disagree": 0, "too_close_to_tell": 1}, "mean_difference": -0.441, "mean_absolute_difference_as_percent_of_the_mean_size": 9.6, "mean_absolute_difference_in_changes_between_members_as_percent_of_their_mean_size": 7.0}, "rev-vdW-DF2 against r²SCAN+rVV10": {"on_each_member's_sign": {"agree": 11, "disagree": 0}, "on_each_pair's_order": {"agree": 54, "disagree": 0, "too_close_to_tell": 1}, "mean_difference": -0.585, "mean_absolute_difference_as_percent_of_the_mean_size": 12.8, "mean_absolute_difference_in_changes_between_members_as_percent_of_their_mean_size": 8.6}, "ωB97M-V against r²SCAN+rVV10": {"on_each_member's_sign": {"agree": 11, "disagree": 0}, "on_each_pair's_order": {"agree": 54, "disagree": 0, "too_close_to_tell": 1}, "mean_difference": -0.23, "mean_absolute_difference_as_percent_of_the_mean_size": 5.0, "mean_absolute_difference_in_changes_between_members_as_percent_of_their_mean_size": 4.0}, "RPBE against r²SCAN+rVV10": {"on_each_member's_sign": {"agree": 11, "disagree": 0}, "on_each_pair's_order": {"agree": 51, "disagree": 2, "too_close_to_tell": 2}, "mean_difference": -1.53, "mean_absolute_difference_as_percent_of_the_mean_size": 33.5, "mean_absolute_difference_in_changes_between_members_as_percent_of_their_mean_size": 18.3}}}]}